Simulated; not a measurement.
{"formula": "Cs3TaCl7", "space_group": "P4/mbm", "property": "relaxed structure and formation energy", "method": {"name": "r²SCAN+rVV10", "program": "dft"}, "notes": ["A learned potential took the relaxation's first steps, and DFT finished it. No distortion of lower symmetry was looked for, except any that an order of spins or orbitals brings, so the crystal may be unstable against one.", "The values with spin–orbit coupling rest on a further run, with no atom moved and the spins started along c. All the others leave it out.", "The hull is built from a list of measured and predicted phases of these elements, in the same method. Most of those were relaxed by a learned potential and then loosely by DFT, which in a few left the potential's cell as it was.", "In our tests the cohesive energies of 22 transition metals missed by 0.4 eV per atom on average, and a compound carries its elements' errors in proportion.", "A label such as Cs1 counts that element's sites, in the structure's order.", "The formation energy is relative to bcc Cs, bcc Ta and Cl₂ molecules.", "Our list of phases has no other structure of this formula, so none was compared.", "Without a U, the gap in r²SCAN+rVV10 of a compound with moments on an open d shell can be several times too narrow.", "The magnetic orders were compared without spin–orbit coupling, which is strong on Ta, and can change which is lowest.", "r²SCAN+rVV10 can choose the wrong magnetic order, or give one to a crystal that really has none."], "caution": "Some of these results are doubtful; see the notes after them.", "values": {"formation_energy_eV_per_atom": -2.062, "energy_above_hull_meV_per_atom": 36, "cohesive_energy_eV_per_atom": 3.87, "band_gap_eV": 0.38, "gap_is_direct": false, "least_direct_gap_eV": 0.4, "density_g_per_cm3": 3.84, "volume_Å3_per_atom": 32.56, "magnetic_order": "ferromagnetic", "kind_of_order_is_decided_in_this_method": false, "net_moment_μB_per_formula_unit": 1.0, "formation_energy_with_spin_orbit_eV_per_atom": -2.062, "band_gap_with_spin_orbit_eV": 0.3, "dimensions_of_bonding": 3, "is_polar": false, "nearest_neighbours_Å": {"Ta–Cl": 2.4, "Cs–Cl": 3.43}, "neighbours": {"Cs1": "6 Cl (2 at 3.57 and 4 at 3.72 Å) [CsCl₆ octahedron; 8 more Cl at 4.34 Å]", "Cs2": "10 Cl (2 at 3.43, 6 at 3.57 and 2 at 3.69 Å)", "Ta": "6 Cl (4 at 2.40 and 2 at 2.42 Å) [TaCl₆ octahedron]", "Cl1": "6 Cs (2 at 3.57 and 4 at 3.69 Å)", "Cl2": "1 Ta at 2.42 Å and 4 Cs (2 at 3.57 and 2 at 3.72 Å)", "Cl3": "1 Ta at 2.40 Å and 3 Cs (1 at 3.43 and 2 at 3.57 Å)"}, "lowest_mixture_of_other_formulas": [{"formula": "Cs2TaCl6", "space_group": "I4/mmm", "share_of_atoms": 0.818, "formation_energy_eV_per_atom": -2.044, "structure_is_from": "the Materials Project"}, {"formula": "CsCl", "space_group": "Pm-3m", "share_of_atoms": 0.182, "formation_energy_eV_per_atom": -2.341, "structure_is_from": "the Materials Project"}], "energy_above_that_mixture_meV_per_atom": 36}, "structure": {"cell": {"a": 10.021, "c": 7.133}, "sites": [["Cs", "2a", 0, 0, 0], ["Cs", "4h", 0.1775, 0.6775, 0.5], ["Ta", "2d", 0, 0.5, 0], ["Cl", "2b", 0, 0, 0.5], ["Cl", "4g", 0.1708, 0.6708, 0], ["Cl", "8k", 0.3801, 0.8801, 0.2375]], "relaxed_in": "r²SCAN+rVV10", "before_relaxation": {"source": "a calculated one from the Alexandria database", "space_group": "P4/mbm", "cell": {"a": 10.358, "c": 7.351}, "sites": [["Cs", "2a", 0, 0, 0], ["Cs", "4h", 0.1806, 0.6806, 0.5], ["Ta", "2d", 0, 0.5, 0], ["Cl", "2b", 0, 0, 0.5], ["Cl", "4g", 0.1659, 0.6659, 0], ["Cl", "8k", 0.3844, 0.8844, 0.2352]]}}, "notes_on_the_results": {"notes": ["Another state ties with parallel spins, which are shown by convention.", "The relaxed crystal is itself among the listed phases, one from Alexandria.", "The magnetic order is undecided, since the lowest states are too close to rank with confidence. The spins lie 7.1 Å or more apart and hardly couple, so they would be paramagnetic at all but the lowest temperatures.", "The gap depends on the order: in r²SCAN+rVV10 and on the same k-points, another state, with opposed spins and no net moment, has a gap that is 0.13 eV wider.", "The band gap is indirect, from M to Γ. Both edges of the gap belong to the majority spin. The least direct gap within one spin lies at Γ."], "on_the_method": {"known_error": "On compounds with a large volume per atom in our tests, it missed measured formation enthalpies by 0.06 eV per atom and volumes by 1.7% on average. Its competing phases and elements may have used any of our builds. Put on one zero, their energies agreed within 0.13 meV per atom in nine of ten, but about one magnetic run in fifty ended in another state."}}, "run_times": {"relaxation_and_ground_state": ["The learned potential PET-MAD, first guess at the structure, which DFT may not use (22 atoms): 19 s on 4 vCPUs (AMD EPYC).", "r²SCAN+rVV10 single point, 3 runs (22 atoms, 16 k-points): from 25 s (light settings) to 43 s (spin-polarised, light settings) on 4 vCPUs (Intel Xeon), summing to 1.8 min.", "r²SCAN+rVV10 single point, 9 runs (spin-polarised): from 12 s (22 atoms, 64 k-points) to 42 s (44 atoms, 36 k-points) on 16 vCPUs, summing to 3.0 min.", "r²SCAN+rVV10 relaxation (22 atoms, 24 k-points, spin-polarised, 5 steps): 13 s on 16 vCPUs (AMD EPYC).", "r²SCAN+rVV10 single point with band energies, 3 runs (22 atoms, spin-polarised): from 37 s (72 k-points, bands at 6 k-points) to 42 s (72 k-points, bands at 39 k-points) on 16 vCPUs (Intel Xeon), summing to 1.9 min.", "r²SCAN+rVV10+SOC single point with band energies (22 atoms, 16 k-points, bands at 7 k-points): 37 s on 16 vCPUs (Intel Xeon).", "Together these used 1.7 vCPU-hours."]}}